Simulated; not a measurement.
{"formula": "Tl2NiNp3O12", "space_group": "C2/m", "property": "refractive index and optical absorption", "method": {"name": "r²SCAN by independent particles, moved to HSE06's gap, without excitons, local fields, phonons or spin–orbit coupling", "program": "dft", "known_error": "We have no test on magnets, and in our tests on 54 other crystals with direct gaps over 1.2 eV, it missed the refractive index measured below the gap by 3% on average."}, "notes": ["Spin–orbit coupling, which is left out, splits a partly filled f shell, and may change the gap and this spectrum markedly.", "The onsets share the error of HSE06's gap. We have no test on such magnets, and in our tests on four magnetic dioxides of actinides HSE06 missed the measured gap by 0.3 eV on average.", "Coordinates of k are in the reciprocal axes of the conventional cell.", "The remaining notes are on the crystal's structure and ground state.", "A partly filled 5f shell has several states in r²SCAN, and a calculation can end in one that is up to 0.1 eV per atom above the lowest, with another gap and another ranking of the magnetic orders. An order of the 5f electrons can distort a crystal far more here than it really does: in our tests it strained a cubic one by 3.5%.", "The ground state's moments on neptunium are the spins alone, without the orbital moments that spin–orbit coupling brings. The real moments on neptunium, and their order, may be quite different, or they may vanish.", "r²SCAN puts the filled 5f levels of neptunium too high and the empty ones too low, so the real gap may be much wider than r²SCAN's, as it was by 1.5 to 2 eV in our tests of three dioxides.", "The ground state's two gaps alone don't show whether spin–orbit coupling has inverted the bands.", "With spin–orbit coupling a gap in r²SCAN is usually too narrow, unless the bands are inverted, so it needn't be nearer the real one than the gap without.", "r²SCAN can choose the wrong magnetic order, or give one to a crystal that really has none."], "caution": "Some of these results are doubtful; see the notes after them.", "structure": {"cell": {"a": 12.375, "b": 7.898, "c": 7.32, "beta": 120.22}, "sites": [["Tl", "4i", 0.3261, 0, 0.4974], ["Ni", "2a", 0, 0, 0], ["Np", "2c", 0, 0, 0.5], ["Np", "4e", 0.25, 0.25, 0], ["O", "4i", 0.0608, 0, 0.3103], ["O", "4i", 0.3183, 0, 0.0746], ["O", "8j", 0.1262, 0.1821, 0.0577], ["O", "8j", 0.1347, 0.1955, 0.6815]], "relaxed_in": "r²SCAN", "starting_structure": "a calculated one from the Alexandria database"}, "values": {"refractive_index_at_long_wavelengths": 2.18, "electronic_permittivity": 4.75, "refractive_index_at_589_nm": 2.28, "refractive_index_at_589_nm_by_polarisation": {"at 18° from a": 2.26, "at 13° from c": 2.28, "along b": 2.31}, "birefringence_at_long_wavelengths": 0.031, "birefringence_at_589_nm": 0.049, "abbe_number": null, "onset_of_direct_absorption_at_1_per_μm_eV": 2.6, "onset_above_band_gap_eV": 0.1, "onset_of_direct_absorption_at_10_per_μm_eV": 3.81, "direct_absorption_at_589_nm_per_μm": 0, "efficiency_of_an_ideal_solar_cell_0.5_μm_thick_by_direct_absorption_percent": 4.8}, "ground_state": {"method": "r²SCAN", "program": "dft", "energy_above_hull_meV_per_atom": 71, "magnetic_order": "ferromagnetic"}, "notes_on_the_results": {"notes": ["Every transition is moved up by 1.94 eV, which makes the least direct gap 2.59 eV, as in HSE06. The band gap in HSE06 is 2.50 eV, and without a phonon or the flip of a spin nothing is absorbed between the two.", "The transition across r²SCAN's least direct gap, at the zone-boundary point k = (0, 0, 0.5), is forbidden or nearly so: its Kane energy 2|p|²/m is under 0.01 eV. The first transition at that point whose mean Kane energy is 1 eV or more lies 1.99 eV higher.", "Some polarisation reaches 1 per μm at 2.59 eV, but from 2.71 to 3.07 eV none does, and only at 3.46 eV do they all. The first polarisation lies at 54° from c and the last at 23° from a, 89° apart. In between, the strongest absorption falls back to 0.00 per μm, at 2.78 eV.", "Up to 10 eV, the mean ε₂, smoothed by 0.1 eV, has peaks of 4.4 at 4.6 eV and 5.4 at 8.1 eV.", "The mean index rises by 0.1113 from 656 to 486 nm, for an Abbe number of 11.5, which doesn't count, since the crystal absorbs at or near those wavelengths.", "Sunlight (AM1.5G) offers 6.2 mA/cm² above the band gap of 2.50 eV, of which a film 500 nm thick on a mirror, with no reflection at its front, absorbs 2.4 by direct transitions. With only the radiative loss of a perfect absorber with that gap, a film's efficiency would be 4.8%. That is as uncertain as the absorption near the edge.", "The shift exceeds the gap that it corrects, so the strength of the absorption near the edge is uncertain. Where that absorption is strong, the index is uncertain too, even at long wavelengths. In a magnet one shift for all transitions is crude, and those within an ion's own shell, which colour many such crystals, are missing. With Tl and Np, spin–orbit coupling could lower the edge by anything from almost nothing to about 1.2 eV, and no value from this spectrum is corrected for that. If p, d or f levels of Tl and Np form a band edge, spin–orbit coupling mixes them, which can brighten a weak or forbidden transition, though not one that parity forbids, and can shrink the spread between polarisations. r²SCAN misplaces the f levels of Np, so the transitions from or to them are unreliable.", "A weaker band lies below the main absorption, and the onset at 1 per μm may be either's.", "The remaining notes are on the crystal's structure and ground state.", "The crystal's relaxation began in space group R-3m with 18 atoms in the primitive cell, and didn't keep that symmetry."]}, "run_times": {"this_property": ["HSE06 single point with band energies, 2 runs (18 atoms, 3×3×3 k-mesh, bands at 5 k-points, spin-polarised): 3.9 to 6.6 min each on 16 vCPUs (Intel Xeon).", "PBEsol+U single point, 2 runs (18 atoms, 2×2×2 k-mesh, spin-polarised): 20 to 50 s each on 4 vCPUs (Intel Xeon).", "PBEsol+U search for the lowest filling of the orbitals (18 atoms, 2×2×2 k-mesh, spin-polarised, light settings): 2.9 min on 4 vCPUs (Intel Xeon).", "r²SCAN single point with independent-particle optics, 2 runs (18 atoms, 5×5×5 k-mesh, spin-polarised): 69 s (1 k-point for the optics, 66 empty bands) and 5.5 min (104 empty bands, k·p interpolation between the k-points) on 16 vCPUs.", "Together these used 4.8 vCPU-hours."]}}